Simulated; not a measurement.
{"fragment": "[CH3][N]1[SiH]2[N]([CH3])[C]12[CH3]", "formula": "SiC4H10N2", "face": "Ni(111)", "about": "Part of a network of reactions for the thermal atomic layer deposition of Ni on itself. The slab was cut from the crystal at rev-vdW-DF2's lattice (a = 3.497 Å), and is 6.1 Å thick, with its lowest 50% of atoms held. It's a magnet in rev-vdW-DF2, with up to 0.7 μB on an atom, and the learned potentials that proposed its structures take no spin. In rev-vdW-DF2's tests of this slab with Cl, CO and an adatom, a finer k-mesh than the energies' moved an energy of adsorption by up to 0.01 eV (0.8%), a wider cell (where the site was the same) by 0.007 eV (0.4%), and more held layers by 0.01 eV (0.6%), where the percentages are of those energies' mean size. r²SCAN+rVV10 makes the clean slab a stronger magnet than rev-vdW-DF2 does (0.81 μB an atom against 0.65), and can stand apart on it: counted from CH₄ and H₂, it puts a C atom 0.48 eV higher, against at most 0.13 on the pure metals without spin.", "method": "Plane-wave PAW DFT. rev-vdW-DF2 made the structures and vibrations, from starts that learned potentials proposed, and r²SCAN+rVV10, optB88-vdW and RPBE are single points on those structures. optB88-vdW is close kin to rev-vdW-DF2, so their agreement shows little, and RPBE has no dispersion, so it binds large fragments too weakly. A star marks what is adsorbed. Each fragment is alone in its cell on a clean face, where a film that grows is crowded and rough. Energies are electronic, with no zero-point energy unless they say so. The slab is Ni64, with its lowest 32 atoms held, in a cell of 0.85 nm² by 25 Å, with a dipole correction. Its k-mesh is 2×2 shifted for structures and 3×3 shifted for energies, which are extrapolated from a Gaussian smearing of 0.2 eV. Each energy had a search for lower electronic states. rev-vdW-DF2's also tested for a magnet, and the other methods have spin only where it found one. Free molecules and solids were relaxed in rev-vdW-DF2 too, in cells and meshes of their own, and each method has one cutoff for them and the slab. Atoms count as bonded within 1.22 times the sum of their covalent radii plus 0.1 Å, and hollows of different stacking aren't told apart. Wavenumbers are with the slab held still, so by the reduced mass the stretch of a bond to one of its atoms is too low, by up to about half where that atom is much the lighter.", "search": "The learned potential PET-MAD relaxed 112 starts, which were made by bringing the free molecule down onto the face, and as that could put its centre on the slab, 72 more that were docked. It then tried 96 changes to the lowest. Another learned potential relaxed 144 more starts. DFT relaxed 3 of the proposed structures.", "known_errors": ["Against 9 binding energies of H, O and small molecules on Ru, Rh and Ir, derived from measurements, the mean absolute error was 0.33 eV (29% of the mean size) in rev-vdW-DF2, 0.49 (43%) in r²SCAN+rVV10, 0.33 (29%) in optB88-vdW and 0.29 (25%) in RPBE. In rev-vdW-DF2, all of them were too strong. RPBE's error is mostly that of NH₃ and two alkanes, which it binds too weakly or not at all. In rev-vdW-DF2, 7 differences between them of over 0.2 eV (0.61 on average) were 25% off, and 100% had the right sign. So rev-vdW-DF2 missed our pass mark (0.2 eV and 25%, with differences under 50% off and 85% right in sign). Trends between faces are barely tested. No measured case had a halogen, a precursor or a large ligand, or was on Mo or a compound.", "A random 75 early fragments were searched again, about three times as hard and from another seed. In rev-vdW-DF2 that found a state over 0.1 eV lower (3% of a mean formation energy) in 6 of them, by at most 0.8 eV. The larger ones among them had had about 50 to 65 starts on PET-MAD, where later ones have 112."], "first_starts_that_became_something_else_on_PET-MAD": {"[CH3][N]1[Si]2[N]([CH3])[C]12[CH3]* + H*": 67, "cyclo[C(CH3)N(CH3)SiN(CH3)]* + H*": 1, "cyclo[C(CH3)N(CH2)SiHN(CH3)]* + H*": 1}, "adsorption_energy_eV": {"reaction": "[CH3][N]1[SiH]2[N]([CH3])[C]12[CH3](g) → [CH3][N]1[SiH]2[N]([CH3])[C]12[CH3]*", "rev-vdW-DF2": -3.61, "r²SCAN+rVV10": -3.9, "optB88-vdW": -3.55, "RPBE": -2.44, "range": "1.46 eV, 43% of their mean size (0.35 eV without RPBE)", "signs": "agree"}, "formation_energy_eV": {"reaction": "4 CH4(g) + 2 NH3(g) + SiH4(g) → [CH3][N]1[SiH]2[N]([CH3])[C]12[CH3]* + 8 H2(g)", "rev-vdW-DF2": 1.76, "r²SCAN+rVV10": 2.31, "optB88-vdW": 1.76, "RPBE": 3.85, "range": "2.09 eV, 86% of their mean size (0.55 eV without RPBE)", "signs": "agree"}, "desorption": {"about": "Whole, by detailed balance with an ideal gas, assuming that every collision sticks with no barrier, on 15 sites a nm². It may react sooner. The adsorbate's atoms vibrate harmonically on a rigid slab, with imaginary modes and those under 50 cm⁻¹ raised to that, which understates the entropy of what is loosely bound.", "°C": [200, 300, 400], "rev-vdW-DF2_zero_point_change_on_adsorbing_eV": 0.02, "free_energy_of_adsorption_at_10_Pa_eV": {"rev-vdW-DF2": [-2.23, -1.96, -1.68], "r²SCAN+rVV10": [-2.52, -2.24, -1.97], "optB88-vdW": [-2.17, -1.89, -1.62], "RPBE": [-1.06, -0.79, -0.51]}, "log10_rate_constant_per_s": {"rev-vdW-DF2": [-19.9, -13.4, -8.8], "r²SCAN+rVV10": [-23.0, -15.9, -10.9], "optB88-vdW": [-19.2, -12.8, -8.3], "RPBE": [-7.5, -3.1, 0.0], "range": [15.5, 12.8, 10.9], "range_without_RPBE": [3.8, 3.1, 2.6]}}, "in_rev-vdW-DF2": {"bonded": "Si to 3 Ni; H to 1 Ni", "bonds_to_the_slab_Å": {"Si6–Ni(s)": [2.2, 2.26, 2.26], "H7–Ni(s)": [1.57]}, "own_bonds_Å": {"C1–N5": 1.44, "N5–Si6": 1.86, "Si6–H7": 1.74, "Si6–N8": 1.86, "N8–C9": 1.44, "N5–C13": 1.34, "Si6–C13": 2.32, "N8–C13": 1.34, "C13–C14": 1.49}, "bader_charge_e": 0.58, "bader_charges_e": {"C1": 0.36, "N5": -1.39, "Si6": 1.79, "N8": -1.39, "C9": 0.36, "C13": 0.99, "C14": 0.02}, "work_function_eV": {"clean": 5.33, "with_it": 3.02}, "d_band_centre_of_the_bonded_atoms_when_clean_eV": -1.46, "moment_of_the_cell_μB": {"clean": 41.45, "with_it": 40.15}, "largest_move_of_a_slab_atom_Å": 0.14, "wavenumbers_cm-1": "42 45 51 57 79 88 105 113 149 163 172 258 270 280 323 401 541 563 589 591 794 845 917 1007 1060 1087 1110 1130 1138 1268 1351 1379 1397 1416 1427 1428 1432 1438 1439 1513 1531 1590 2903 2905 2946 2963 2965 2976 2977 3012 3050", "poses_and_their_eV_above_it_on_the_structures_mesh": [["Si to 3 Ni; H to 1 Ni", 0.0], ["Si to 3 Ni", 0.23]], "structure_Å": "C1 0.00 0.00 3.54; H2 -0.33 -0.52 4.46; H3 1.05 0.32 3.66; H4 -0.03 -0.71 2.70; N5 -0.88 1.10 3.23; Si6 -1.62 1.91 1.72; H7 -3.14 1.06 1.66; N8 -1.92 2.97 3.23; C9 -2.41 4.29 3.54; H10 -1.59 5.02 3.65; H11 -3.02 4.29 4.46; H12 -3.04 4.63 2.70; C13 -1.17 2.16 3.99; C14 -0.69 2.43 5.37; H15 -0.62 1.50 5.94; H16 -1.35 3.13 5.89; H17 0.32 2.87 5.32; Ni(s) -2.92 1.17 0.11; Ni(s) -0.34 1.21 0.01; Ni(s) -1.59 3.39 0.01"}, "doubts": ["Some of these results are doubtful; see the notes after them."], "notes_on_the_results": {"doubts": ["In DFT 1 of its 3 starts didn't stay whole, and the lowest of those became cyclo[C(CH3)N(CH3)SiHN(CH3)]*, so this minimum may be a high and short-lived one, whose energy is no guide to how strongly the face binds it."]}, "run_times": ["a search for a fragment's poses with the learned potential PET-MAD (81 atoms): 2,310 s on 16 vCPUs (Intel Xeon).", "relaxations with a learned potential, and not DFT (81 atoms): 39 s on one shared H100.", "rev-vdW-DF2 relaxation of a slab, 4 runs (64 to 81 atoms): 78 to 714 s each on 16 vCPUs (AMD EPYC, Intel Xeon).", "rev-vdW-DF2 single point on a slab, with a search for lower electronic states, 3 runs (64 to 81 atoms): 123 to 371 s each on 16 vCPUs (AMD EPYC, Intel Xeon).", "r²SCAN+rVV10 single point on a slab, with a search for lower electronic states, 2 runs (64 to 81 atoms): 767 to 859 s each on 16 vCPUs (AMD EPYC, Intel Xeon).", "optB88-vdW single point on a slab, with a search for lower electronic states, 2 runs (64 to 81 atoms): 279 to 463 s each on 16 vCPUs (AMD EPYC, Intel Xeon).", "RPBE single point on a slab, with a search for lower electronic states, 2 runs (64 to 81 atoms): 187 to 379 s each on 16 vCPUs (Intel Xeon).", "rev-vdW-DF2 force constants of an adsorbate by finite differences in the DFT code, 3 runs (81 atoms): 815 to 1,633 s each on 16 vCPUs (AMD EPYC, Intel Xeon)."]}